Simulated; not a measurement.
{"material": "amorphous Ga₂₉In₂₉Si₂₉Zn₁₃ oxide", "nominal_atomic_percent": {"Ga": 11.24, "In": 11.24, "O": 61.24, "Si": 11.24, "Zn": 5.04}, "how_its_cells_were_made": "The learned potential PET-MAD-S 1.6 cooled 6 melts of about 98 atoms (starting temperature 3600 to 4300 K) at 79 to 94 K/ps, with its pressure corrected to DFT's, to 45% of their starting temperature, and then to 300 K in a few ps. VASP, in r²SCAN+rVV10 without spin, then relaxed each glass's atoms and volume at 0 K. Springs kept the hot anions from pairing. So fast a quench leaves more disorder than a real glass has, and the composition may really crystallise or unmix.", "cell": "Number 4 of 6. One cell's values scatter about the glass's.", "atoms_in_the_cell": {"Ga": 11, "In": 11, "O": 60, "Si": 11, "Zn": 5}, "structure": {"method": "A learned potential's quench, last relaxed in r²SCAN+rVV10 by our DFT code.", "cubic_cell_side_angstrom": 10.781, "positions_angstrom": {"Ga": [[7.88, 5.81, 10.01], [2.71, 10.61, 9.58], [5.94, 3.14, 3.8], [3.0, 7.62, 0.15], [4.68, 5.56, 9.33], [9.1, 3.61, 4.42], [10.44, 9.22, 2.19], [8.92, 6.55, 4.78], [2.01, 2.54, 8.24], [10.7, 0.2, 7.69], [5.81, 6.27, 4.16]], "In": [[5.15, 1.67, 8.42], [7.47, 1.12, 5.73], [1.77, 0.66, 2.77], [5.61, 8.9, 9.34], [0.4, 3.91, 2.14], [3.32, 3.11, 0.52], [7.38, 5.27, 7.0], [8.53, 8.98, 6.77], [3.98, 1.37, 5.43], [5.51, 9.22, 6.03], [3.63, 4.85, 5.84]], "O": [[1.57, 5.3, 3.05], [5.42, 1.29, 3.62], [4.69, 3.74, 9.79], [3.76, 4.86, 1.53], [5.45, 8.26, 4.1], [9.41, 4.6, 2.95], [1.58, 8.5, 5.92], [0.79, 9.73, 3.63], [5.04, 1.93, 1.1], [4.53, 3.27, 4.9], [7.6, 6.84, 3.5], [10.72, 7.69, 10.29], [3.87, 6.03, 4.02], [10.4, 2.48, 0.56], [7.5, 9.92, 5.13], [8.62, 0.52, 0.39], [1.3, 4.1, 8.91], [4.56, 10.7, 9.39], [10.73, 0.57, 9.49], [7.57, 4.4, 0.35], [10.35, 10.29, 5.96], [5.62, 0.66, 6.55], [1.99, 2.52, 1.99], [8.57, 6.73, 0.7], [8.77, 1.06, 7.47], [3.72, 10.58, 2.35], [6.24, 4.74, 3.07], [8.59, 9.43, 2.15], [10.74, 5.22, 0.49], [0.24, 0.01, 1.34], [4.7, 7.25, 10.2], [0.85, 6.62, 8.06], [10.01, 8.01, 4.75], [7.26, 9.06, 10.55], [10.09, 8.85, 8.07], [0.72, 1.87, 7.04], [7.66, 2.51, 4.24], [3.58, 2.39, 7.32], [10.56, 2.54, 4.52], [3.35, 5.5, 7.89], [9.07, 6.39, 8.68], [9.02, 3.57, 8.68], [1.97, 10.32, 7.8], [2.41, 6.06, 10.18], [9.02, 4.93, 5.66], [7.11, 3.04, 7.04], [3.1, 7.37, 2.0], [2.02, 1.45, 4.73], [5.63, 5.65, 5.9], [6.72, 9.16, 7.69], [1.76, 3.92, 5.89], [6.34, 10.48, 1.74], [10.77, 7.48, 2.04], [6.46, 5.78, 8.82], [2.4, 9.29, 10.73], [3.53, 10.06, 5.44], [2.49, 1.68, 9.83], [7.84, 7.17, 6.16], [6.98, 1.88, 9.36], [3.94, 8.5, 7.42]], "Si": [[1.06, 2.54, 5.52], [10.2, 0.92, 0.19], [5.12, 0.68, 2.15], [0.33, 9.12, 5.1], [3.03, 5.78, 2.62], [7.7, 10.06, 0.9], [10.21, 6.74, 0.73], [8.07, 2.39, 8.22], [10.35, 7.4, 8.75], [2.74, 9.32, 6.72], [1.92, 5.61, 8.71]], "Zn": [[6.35, 3.06, 0.05], [7.83, 5.33, 2.05], [10.33, 3.85, 9.95], [3.9, 8.75, 3.09], [7.37, 8.79, 3.54]]}}, "density": {"method": "The volume that VASP's r²SCAN+rVV10 gave after the learned potential's quench.", "known_error": "It was 4% from the measured density (root mean square) in 45 oxide glasses and dense films.", "g_per_cm3": 4.81}, "thermal_conductivity": {"method": "Calculated by the harmonic theory of Allen and Feldman, in r²SCAN+rVV10 without spin, by our plane-wave PAW DFT code. That relaxed the cell's atoms again at its volume, to 0.003 eV/Å, and found its force constants by perturbation theory, at 500 eV and Γ. They were interpolated to 4×4×4 wavevectors, with the long-ranged forces of the Born charges. A mode's diffusivity sums its couplings to the others by the heat flux, and we gave that sum's delta function a Gaussian's standard deviation of 1.2 meV, which is four spacings of the lower half of the modes. The modes have Bose–Einstein statistics, and the structure is frozen at every temperature. Anharmonicity, the long free paths of sound waves, any electrons' heat and a film's interfaces are left out.", "known_error": "It usually reads low, and it failed its check on films. For about 55 bulk oxide glasses at room temperature, it gave a median 0.8 of the measured value, and 0.65 to 1.1 for eight in ten. About a quarter of those were measured as diffusivities, which we multiplied by our own heat capacities. For 19 oxide and nitride films the median was 0.8 too, but that range was 0.5 to 1.6, and it predicted the changes between one laboratory's films no better than assuming none. In–Zn and In–Ga–Zn oxides read 0.45 to 0.75, and no oxide of Hf or Zr could be checked. Other temperatures are nearly unchecked, and the cold values can be much lower still, as Si₃N₄'s was at 100 K.", "at_300_k_w_per_m_k": 0.674, "along_x_y_and_z_at_300_k_w_per_m_k": [0.717, 0.657, 0.648], "by_temperature_w_per_m_k": {"100 K": 0.409, "150 K": 0.521, "200 K": 0.591, "250 K": 0.64, "300 K": 0.674, "400 K": 0.718, "500 K": 0.744, "600 K": 0.76}}, "dielectric_response": {"method": "Perturbation theory in r²SCAN+rVV10 by our DFT code, on a shifted 2×2×2 mesh, with the ions' part from the harmonic modes at Γ. One soft mode can dominate that part in a cell.", "known_error": "These weren't themselves checked against measurements. In 356 oxide cells both constants were a median 2% above those of a method in VASP, whose static constant erred by about 25% against measured oxides. That one was 1.6 to 1.8 times too high for five of nine films with much La or Zr, and only 0.4 to 0.6 of the four highest measured constants, those of Nb₂O₅, SrTa₂O₆, LaLuO₃ and a bismuth borate.", "electronic_dielectric_constant": 3.29, "static_dielectric_constant": 11.0, "mean_born_charges_e": {"Ga": 2.86, "In": 3.12, "O": -1.87, "Si": 3.25, "Zn": 2.13}}, "run_times": ["r²SCAN+rVV10 relaxation, perturbation theory with a field and Allen–Feldman sums in our DFT code (98 atoms): 666 s on 16 vCPUs (AMD EPYC)."]}